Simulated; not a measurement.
{"formula": "Y3Cu", "space_group": "Cmcm", "property": "a calculation that gave no result", "of": {"calculation": "magnetocrystalline anisotropy", "settings": {"functional": "r2SCAN", "self-consistent": false}}, "method": {"name": "magnetocrystalline anisotropy, for the crystal as relaxed in r²SCAN", "program": "dft"}, "notes": ["The remaining notes are on the crystal's structure and ground state.", "r²SCAN can give a metal moments that are too large, or that the real one lacks, and can choose the wrong order."], "structure": {"cell": {"a": 3.679, "b": 12.304, "c": 9.798}, "sites": [["Y", "4c", 0, 0.0769, 0.25], ["Y", "8f", 0, 0.3637, 0.0677], ["Cu", "4c", 0, 0.7589, 0.25]], "relaxed_in": "r²SCAN", "starting_structure": "a calculated one from the Alexandria database"}, "ground_state": {"method": "r²SCAN", "program": "dft", "energy_above_hull_meV_per_atom": 32, "magnetic_order": "antiferromagnetic"}, "notes_on_the_results": {"notes": ["The anisotropy is not settled, since the spins' response to spin–orbit coupling could not be solved.", "The remaining notes are on the crystal's structure and ground state.", "Another structure of this formula, one from Alexandria in space group Pnma, lies 20 meV per atom below the crystal."]}, "run_times": {"this_calculation": ["r²SCAN single point with force-theorem magnetic anisotropy, stopped by an error (16 atoms, 108 k-points, spin-polarised): 89 s on 16 vCPUs (AMD EPYC)."]}}